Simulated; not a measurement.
{"formula": "LaAg5Te4", "space_group": "Immm", "property": "lattice thermal conductivity", "of": {"temperature_K": 300}, "method": {"name": "harmonic phonons by finite displacements in r²SCAN+rVV10", "program": "Our DFT code for the forces and phonopy 4.13 for the interpolation, with our own scripts for the force constants and sums", "known_error": "In our tests of r²SCAN, 11 of 136 crystals with a measured structure had an imaginary mode, and in 7 crystals whose lowest mode was at 20i to 73i cm⁻¹, VASP's lay within 9 cm⁻¹ of it."}, "notes": ["Wavevectors q are in the reciprocal axes of the conventional cell.", "The values leave out spin–orbit coupling.", "The remaining notes are on the crystal's structure and ground state.", "The ground state's two gaps alone don't show whether spin–orbit coupling has inverted the bands.", "r²SCAN+rVV10 puts Cu's and Ag's filled d levels too high, so such a compound's gap is typically 0.6 to 1.1 eV too narrow, and can close."], "caution": "Some of these results are doubtful; see the notes after them.", "values": {"conductivity_W_per_m_K": null}, "structure": {"cell": {"a": 4.549, "b": 8.395, "c": 14.483}, "sites": [["Ag", "2a", 0, 0, 0], ["Ag", "8l", 0, 0.19, 0.3138], ["La", "2d", 0.5, 0, 0.5], ["Te", "4h", 0, 0.2752, 0.5], ["Te", "4j", 0.5, 0, 0.2699]], "relaxed_in": "r²SCAN+rVV10", "starting_structure": "a calculated one from the Alexandria database"}, "ground_state": {"method": "r²SCAN+rVV10", "program": "our DFT code", "energy_above_hull_meV_per_atom": 84, "magnetic_order": "none"}, "notes_on_the_results": {"notes": ["No conductivity was calculated, since the Boltzmann equation needs every phonon to be real.", "With so small a gap the electrons are smeared by 0.15 eV, as a metal's are, which can put some of them across it.", "There are imaginary modes at 3 of the 5 wavevectors that were calculated. The lowest calculated mode is 23i cm⁻¹ at q = (0, 1/2, 1/2). It has 71% of its kinetic energy on Te and 27% on La, and moves the atoms mostly along a. Te moves furthest. So the crystal would probably distort at 0 K, unless zero-point motion prevents it. Heat can make such a structure stable, which harmonic phonons can't show."]}, "run_times": {"this_property": ["Our DFT code, r²SCAN+rVV10 single point, 78 runs: from 15 s (10 atoms, 768 k-points) to 4.5 min (20 atoms, 384 k-points) on 16 vCPUs, summing to 2.2 h.", "phonopy, phonon spectrum and thermal properties from given force constants (10 atoms): 2 s on 4 vCPUs (Intel Xeon).", "phonopy, phonon density of states from given force constants (10 atoms): 1 s on 4 vCPUs (Intel Xeon).", "Together these used 35 vCPU-hours."]}}